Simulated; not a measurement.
{"film": "MoSi2", "face": "tetragonal MoSi₂(110)", "precursor": "MoBr4", "co_reactants": ["SiH3N(CH3)2"], "about": "A calculated cycle of thermal atomic layer deposition (ALD), in growth on one face of the film itself, so it says nothing of nucleation on another material. Its values are calculated, and use a measurement only where they say so. The precursor and the process may never have been tried, and volatility wasn't calculated. * marks an adsorbed species, (g) a gas and (s) a solid. Formulas show which atoms are joined, and no multiple bonds.", "caveat": "In rev-vdW-DF2's tests of this slab with Cl, CO and an adatom, a finer k-mesh than the energies' moved an energy of adsorption by up to 0.005 eV (0.2%), a wider cell (where the site was the same) by 0.007 eV (0.3%), and more held layers by 0.04 eV (2.1%), where the percentages are of those energies' mean size. The film is taken to be this form of the crystal, though it may grow in another, or be amorphous.", "series": ["Thermal ALD on tetragonal MoSi₂(110) with SiH3N(CH3)2, in which the metal's precursor changes", "Thermal ALD on tetragonal MoSi₂(110) from MoBr4, in which the co-reactant changes", "Thermal ALD from MoBr4 and SiH3N(CH3)2, in which the film or its face changes"], "conditions": "MoBr4 at 10 Pa for 2 s, then SiH3N(CH3)2 at 100 Pa for 10 s, each followed by 5 s in vacuum.", "method": {"slab": "The slab was cut from the crystal at rev-vdW-DF2's lattice (a = 3.215, c = 7.867 Å), and is 6.8 Å thick, with its lowest 50% of atoms held and Mo and Si outermost. In rev-vdW-DF2 its surface energy is 8% above that of the lowest face that was tried, (112), at chemical potentials midway between those of the film's equilibria with its two neighbouring solids.", "dft": "Plane-wave PAW DFT in our DFT code. Each adsorbed fragment and each step was calculated alone on a slab about 11 to 14 Å wide. Learned potentials proposed poses and paths, and rev-vdW-DF2 gave the structures and the adsorbates' harmonic vibrations. r²SCAN+rVV10, optB88-vdW and RPBE are single points on those. optB88-vdW is close kin to rev-vdW-DF2, so their agreement shows little. RPBE has no dispersion, and can leave a molecule unbound on those structures, which acts as a false barrier to its landing, so its kinetics means little for bulky precursors.", "network": "The steps were listed by rule: the loss of each ligand, the scissions of small fragments, chosen transfers of H and of ligands, and the ways to volatile products. A step outside that list may be faster. A metal complex or silane that any of our cycles doses is taken only in the pose in which it lands, even where a step makes it on the face. Some have a form that is lower by 0.2 to about 2 eV, so such a step can be far too slow. A larger ligand breaks down only by the one or two routes that a rough search with the learned potential PET-MAD found easiest, and takes H in one order. That choice matters: for one Ru precursor, adding other cycles' carbon fragments cut the growth 7 to 600 times, and the precursor's own deposition thousands of times.", "rates": "Harmonic transition-state theory, on the adsorbates' own modes less a saddle's lowest, with those under 50 cm⁻¹ raised to that, and ideal gases with their full entropy. There's no tunnelling, and equivalent paths count once. Diffusion and a molecule's landing in its adsorbed state are assumed to have no barrier. An atom joins or leaves a solid, with no barrier, as a bare adatom. On a flat face a lone one usually lies well above the solid, so the last ligand may leave more easily at a real step or island. A metal atom can also do so with one of the face's O, as at a kink, and in a further run with one halogen. Either can give etching, which may or may not be real. Where DFT's layers of a compound film's own elements, or of Al or Zn, gather into islands, atoms also pass straight between those and the solids, which can speed etching as well as growth, though a step's values are a lone adatom's. Other atoms first have to leave theirs.", "simulation": "Our own mean-field rate equations, with 15 sites a nm² and nothing fitted to measurements, ran from the clean face for up to 100 cycles. Residues can go on building up for thousands, so even a growth that isn't marked as still changing may later fall, or stop. By-products never return, one with a metal, Si or B but no C or H leaves no faster than its vapour pressure in that functional allows (where it isn't also a reactant, and the calculated solids and 100 Pa of O2 can make it up; RPBE's is often many powers of ten above the others', and can give false etching), and the face keeps its structure. In a cycle, residues stay on top and block the face, and a solid that their chemical potentials favour is only noted. The precursor was also run by itself, on the steps that all its cycles on this face share, and once more with its metal's carbides, nitrides, oxides and phosphides free to grow and one atomic layer of the film within reach. Any carbon of its own can also become graphite, with no barrier, in a third such run, and in no other. In those three its own O, and its N except on a nitride, are crowded as its other fragments are. No other solid has a surface of its own, so the model can miss the growth of an oxide that ends a real window. The cycles ended sooner only where they repeated exactly, or were very slow to integrate. Any others are marked as still changing if their deposit varied by over 5% plus 0.005 atoms a nm² in the last 30, unless they swing. A swing's mean can depend on the time steps. The metal and each calculated compound of the film's two elements can grow, with no barrier to nucleation or to mixing, though a bare metal atom reaches a compound only through its pure solid, and one atomic layer of the earlier film can react in each cycle, or in the whole of a reactant's run by itself. Many windows rest on that depth. Si or B that nothing takes up stays adsorbed, so its dose limits itself by assumption. Bare foreign adatoms that are under 1e-20 a site name no solid, unless the face also holds islands of them, or bare carbon chains.", "crowding": "A fragment's binding weakens as in DFT's layers of it, or of one with the same two or more atoms other than H, and steeply beyond the densest, which a small cell can make too sharp for a large ligand. Any other, and NH3, is raised by the layer's spreading pressure times its van der Waals footprint, and if it's volatile by at most its binding. Any attraction in DFT's layers is left out, unless single atoms gather into islands. A gas with a calculated vapour pressure counts as volatile above 1e-4 Pa, a sharp switch that can itself start or stop the growth. Only this cycle's own layers lend their curves, so another cycle on this face may crowd the same fragment differently. A molecule that may lie on top of the layer takes almost no room, so one that evaporates slowly can pile up past a layer. A metal complex's saddle is raised as its reactants are, and any other by the mean of its two sides. There are no hydrogen bonds between unlike species, so NH3 and H2O are hindered too much. In 5678 of our rev-vdW-DF2 calculations of a fragment or a saddle in a layer of another, made after this rule was chosen, the mean rise was 0.52 eV, and 0.80 eV by this rule, whose mean error was 0.50 eV (77% of the rises' mean size). 40% of those layers were of O, CO, Cl or F, and 75% on pure metals. A full layer can jam, since a step's products need their whole size in it, which can give a false lack of growth. Growth can be very sensitive to those sizes: making one residue 7% smaller cut one cycle's a hundredfold, and giving fragments that differ only in H their own sizes, in place of one, moved some onsets by over 200 K, in several functionals alike. The model also assumes that H crowds only H, that bare metal atoms crowd only each other, that a co-reactant's own O, N, halogen, Si, B, Al or Zn species crowd only each other (but for O beside a halide or oxide precursor), and that all the rest crowd each other. In DFT's layers those groups do crowd each other. The assumption stands in for a real layer's defects and for reactions on top of it, so the groups' amounts can add up to more than a real face holds. One further run has a single group. Where a layer was calculated in two cells, and its lone fragment binds more strongly in the wider one than in the narrower, that gain is left out, as is any smaller repulsion."}, "checks_against_measurements": ["This model missed our pass mark against published processes (70% of each outcome right, and temperatures within 50 K, better than guessing their median and 75% in order). So did an earlier version, whose cases guided its changes. It ran at its own doses, on flat faces, and is fitted to no case, but wasn't built blind to any. Growth counted, self-limited or not, at any temperature that the paper tried, unless one foreign solid stayed favoured. The figures are rev-vdW-DF2's. Its new cases are too few for a pass. Of 6 processes that grew the metal, it grew it in 3, but all of those are just old cases with one more dose. In 6 that grew an oxide or a nitride, it grew no metal, but nothing else either. For 7 precursors, its temperatures of decomposition were a mean 219 K from the published ones (42% of the absolute temperature; +162 K with its sign), or 120 K (23%; +40 K) if their carbon can become graphite, against 85 K for guessing their median. Many of the published ones are only upper bounds, and one is disputed. On the old cases, which are no test of the changes, it grew the metal in 19 of the 24 that did (RPBE in 4, and rev-vdW-DF2 in 2 if every adsorbate crowds every other), and wrongly in 3 of the 11 that didn't. It was off by 78 K (16%; +58 K) in 18 lowest reported temperatures of growth, against 47 K for guessing, and by 267 K (50%; +255 K) in 8 of decomposition, or 126 K (24%; +37 K) with graphite, against 86 K. Temperatures outside 50 to 650 °C count as those ends, and without graphite 9 of the 15 precursors didn't decompose below 650 °C. Most of the processes that grew the metal burn the ligands of Ru, Rh or Ir, and none confirms the model's growth from a chloride, or of a silicide or an aluminide.", "The model also missed our pass mark on published processes for Co, Cu, Ni, Pt, W and four nitrides, with no silicide or aluminide among them. They were listed beforehand, but the model was then changed after runs on closely related cycles, and a few weren't calculated. In rev-vdW-DF2 it grew the metal in 13 of 15 that did (7 if every adsorbate crowds every other, and 4 in RPBE), though two of those were only a Cu precursor's own decomposition. The count stayed at 13 until more of nitrogen's steps were added, which made it 14, but that came after these results had been seen, so the gain is no test. It grew the metal in just 2 of 12 more that had been set aside as poorer tests. It grew a conducting nitride in 2 of 10 that did, and only from 450 °C. Of 28 that gave an oxide, another nitride or nothing, it wrongly grew the conductor in 11 (4 with that crowding), and nothing in 14. With O₂ or O₃ as the only co-reactant, all 12 processes of Co, Cu, Ni and W really gave oxides, but it gave the metal in 7. It was off by a mean 122 K (23% of the absolute temperature; +89 K with its sign) in 11 lowest reported temperatures of growth, most of all on the nitrides, against 79 K for guessing their median. In 11 temperatures of decomposition, many only bounds and none on Cu or Ni, it was off by 264 K (51%; +264 K), or 135 K (26%; +84 K) with graphite, against 66 K. Those figures count as 650 °C the 2 that didn't grow below that, and the 7 that didn't decompose (1 with graphite).", "Against the tabulated enthalpies of 26 whole reactions of 12 precursors (halides, carbonyls and RuO₄), for each molecule of precursor, the mean absolute error was 1.57 eV (47% of the mean size) in rev-vdW-DF2, 1.59 (47%) in r²SCAN+rVV10, 1.94 (57%) in optB88-vdW and 1.76 (52%) in RPBE. Every one was too far uphill in every method, so the methods' spread doesn't show this error. VASP repeated three of them in all but RPBE, and was a further 0.05 to 0.36 eV uphill (2% to 13% of the error). In rev-vdW-DF2, 93 differences between them of over 0.3 eV (5.1 on average) were 15% off, and 95% had the right sign. So rev-vdW-DF2 missed our pass mark (0.5 eV and 15%). For 3 that burn two precursors' ligands, the mean absolute error was 5.53 eV (8.9% of the mean size) in rev-vdW-DF2, 4.46 (7.1%) in r²SCAN+rVV10, 5.67 (9.1%) in optB88-vdW and 4.88 (7.8%) in RPBE. So rev-vdW-DF2 missed our pass mark (the same).", "Against 15 barriers of small molecules on Ru, Rh, Ir and NiAl, derived from measurements (three are those of functionals that match molecular beams, one of them RPBE), the mean absolute error was 0.41 eV (46% of the mean size) in rev-vdW-DF2, 0.50 (55%) in r²SCAN+rVV10, 0.35 (39%) in optB88-vdW and 0.16 (18%) in RPBE. On average rev-vdW-DF2 put the 7 from the gas 0.56 eV (77%) too low, the 5 splittings on the surface 0.29 eV (31%) too low and the 3 recombinations 0.28 eV (22%) too high. In rev-vdW-DF2, 29 differences between them of over 0.2 eV (0.87 on average) were 58% off, and 86% had the right sign. So rev-vdW-DF2 missed our pass mark (0.2 eV and 25%, with differences under 50% off and 85% right in sign). RPBE met it. Trends between faces are barely tested. No measured case had a halogen, a precursor or a large ligand, or was on Mo or a silicide.", "Against 9 binding energies of H, O and small molecules on Ru, Rh and Ir, derived from measurements, the mean absolute error was 0.33 eV (29% of the mean size) in rev-vdW-DF2, 0.49 (43%) in r²SCAN+rVV10, 0.33 (29%) in optB88-vdW and 0.29 (25%) in RPBE. In rev-vdW-DF2, all of them were too strong. RPBE's error is mostly that of NH₃ and two alkanes, which it binds too weakly or not at all. In rev-vdW-DF2, 7 differences between them of over 0.2 eV (0.61 on average) were 25% off, and 100% had the right sign. So rev-vdW-DF2 missed our pass mark (0.2 eV and 25%, with differences under 50% off and 85% right in sign). Trends between faces are barely tested. No measured case had a halogen, a precursor or a large ligand, or was on Mo or a compound."], "this_network": {"fragments": 71, "steps": {"with a saddle": 106, "with no saddle on their lowest proposed path": 4, "with an estimated top": 4, "dropped, since a fragment of theirs falls apart by itself": 1}, "layers": 16}, "how_steps_are_given": "Each functional's list is the reaction energy and the barrier (electronic, in eV), and log10 of the rate constant per second at 200, 300 and 400 °C. All are for the bare face, and count from reactants that lie apart, so crowding changes them. A rate is the constant times each reactant's coverage, and a landing's is for one site at its dose's pressure. The bonds and the prefactor are rev-vdW-DF2's, and the prefactor goes with the electronic barrier at 300 °C. The lists of fastest steps rank only scissions, chosen transfers and desorption, and not additions or most other reverse steps, which may be faster.", "cycle": {"simulation": "rev-vdW-DF2's at 275 °C", "outcome": "self-limited growth", "its last cycle's balance for each Mo atom, to two figures, without traces but with side reactions, which an endless supply of gas can make huge": "MoBr4(g) + 3.2 SiH3N(CH3)2(g) → MoSi2(s) + 0.66 SiBr3N(CH3)2(g) + 0.48 SiBr4(g) + 2.5 CH3NCH2(g) + 0.059 SiBr2(g) + 6.1 H2(g)", "route": "One closed route along that cycle's net flows, for one unit of MoSi2. Others run beside it, so its net reaction needn't be the balance.", "net": {"reaction": "MoBr4(g) + 10/3 SiH3N(CH3)2(g) → MoSi2(s) + 4/3 SiBr3N(CH3)2(g) + 2 CH3NCH2(g) + 6 H2(g)", "electronic energy, and free energy at 200, 300 and 400 °C with each gas at 1 bar, in eV": {"rev-vdW-DF2": [-1.45, -4.43, -4.94, -5.47], "r²SCAN+rVV10": [-0.96, -3.93, -4.45, -4.97], "optB88-vdW": [-0.8, -3.78, -4.29, -4.82], "RPBE": [-0.92, -3.89, -4.41, -4.94]}, "agreement": "The functionals agree on the sign at 300 °C, where they differ by up to 0.65 eV, or 14% of its mean size.", "by_other_methods": {"about": "Enthalpy at 298 K, partly from measurement. The gases and the solid's free atoms are in each method, in Gaussians, with rev-vdW-DF2's vibrations. The atoms condense by their elements' measured enthalpies of sublimation (CRC Handbook, 2000), and a compound forms from its elements in rev-vdW-DF2. It has no spin–orbit coupling, whose lowering of a heavy atom would put deposition further downhill. No rate or simulation uses it. Against the tabulated enthalpies of 12 reductions of gaseous halides and oxides by H₂, the mean absolute error was 0.46 eV (20% of the mean size) in ωB97M-V, 0.55 (23%) in ωB97M(2) and 0.35 (15%) in CCSD(T). So ωB97M-V missed our pass mark (0.5 eV and 15%). On the 26 reactions by which the slabs' methods were checked, the mean absolute error was 0.72 eV (21% of the mean size) in ωB97M-V, 0.85 (25%) in ωB97M(2) and 0.32 (9.4%) in CCSD(T). On the 3 that burn ligands, the mean absolute error was 1.68 eV (2.7% of the mean size) in ωB97M-V, 1.68 (2.7%) in ωB97M(2) and 0.32 (2.1%) in CCSD(T) (on the 1 that gave a value). No scored case had Rh or Ir.", "enthalpy_at_25_°C_eV": {"CCSD(T)": -2.89, "ωB97M-V": -2.62, "ωB97M(2)": -2.3}}}, "doses": [{"dose": "MoBr4", "sum": "MoBr4(g) + 10/3 Si* → MoSi2(s) + 4/3 SiBr3*", "steps": [{"step": "MoBr4(g) → MoBr4*", "rev-vdW-DF2": [-5.46, 0.0, 3.6, 3.6, 3.5], "r²SCAN+rVV10": [-5.47, 0.0, 3.6, 3.6, 3.5], "optB88-vdW": [-5.34, 0.0, 3.6, 3.6, 3.5], "RPBE": [-3.37, 0.0, 3.6, 3.6, 3.5]}, {"step": "MoBr4* + Si* → MoBr3* + SiBr*", "rev-vdW-DF2": [0.8, 1.08, 1.8, 3.8, 5.2], "r²SCAN+rVV10": [1.05, 1.11, 1.4, 3.5, 5.0], "optB88-vdW": [0.77, 1.05, 2.1, 4.1, 5.4], "RPBE": [0.62, 1.02, 2.4, 4.3, 5.6], "bonds_at_the_saddle": "Mo–Br 3.72 Å, Br–Si 2.65 Å", "log10_prefactor": 13.3}, {"step": "MoBr3* → MoBr2* + Br*", "note": "Its lowest proposed path only rose, with no saddle, so the barrier is a lower bound for that path.", "rev-vdW-DF2": [0.1, 0.1, 11.7, 11.8, 11.9], "r²SCAN+rVV10": [0.09, 0.09, 12.3, 12.5, 12.7], "optB88-vdW": [0.08, 0.08, 11.7, 11.9, 11.9], "RPBE": [0.04, 0.04, 11.9, 12.0, 12.1], "log10_prefactor": 12.6}, {"step": "MoBr2* → MoBr* + Br*", "rev-vdW-DF2": [0.61, 1.5, 3.5, 4.9], "r²SCAN+rVV10": [0.71, 1.15, 0.8, 3.0, 4.5], "optB88-vdW": [0.54, 1.8, 3.7, 5.1], "RPBE": [0.33, 1.07, 1.8, 3.7, 5.1], "bonds_at_the_saddle": "Mo–Br 3.48 Å", "log10_prefactor": 13.1}, {"step": "MoBr* → Mo* + Br*", "rev-vdW-DF2": [0.62, 0.83, 3.9, 5.4, 6.5], "r²SCAN+rVV10": [0.75, 0.9, 3.2, 4.8, 6.0], "optB88-vdW": [0.63, 0.84, 3.8, 5.3, 6.4], "RPBE": [0.83, 1.0, 2.0, 3.9, 5.2], "bonds_at_the_saddle": "Mo–Br 4.88 Å", "log10_prefactor": 12.7}, {"step": "Br* + Si* → SiBr*", "times": "1/3", "rev-vdW-DF2": [0.43, 0.47, 7.5, 8.3, 9.0], "r²SCAN+rVV10": [0.5, 0.58, 6.3, 7.4, 8.1], "optB88-vdW": [0.46, 0.48, 7.4, 8.3, 8.9], "RPBE": [0.43, 0.48, 7.3, 8.2, 8.9], "bonds_at_the_saddle": "Si–Br 3.31 Å", "log10_prefactor": 12.5}, {"step": "SiBr* + Br* → SiBr2*", "times": "4/3", "rev-vdW-DF2": [0.07, 0.47, 7.4, 8.2, 8.9], "r²SCAN+rVV10": [0.16, 0.54, 6.7, 7.7, 8.4], "optB88-vdW": [0.09, 0.5, 7.1, 8.0, 8.7], "RPBE": [0.14, 0.54, 6.7, 7.7, 8.4], "bonds_at_the_saddle": "Si–Br 4.34 Å", "log10_prefactor": 12.4}, {"step": "SiBr2* + Br* → SiBr3*", "times": "4/3", "rev-vdW-DF2": [0.41, 0.54, 6.4, 7.4, 8.1], "r²SCAN+rVV10": [0.38, 0.52, 6.6, 7.6, 8.3], "optB88-vdW": [0.44, 0.54, 6.4, 7.4, 8.1], "RPBE": [0.3, 0.41, 7.8, 8.6, 9.1], "bonds_at_the_saddle": "Si–Br 3.87 Å", "log10_prefactor": 12.2}, {"step": "Mo* → Mo(s)", "reaction_energy_eV": {"rev-vdW-DF2": -1.89, "r²SCAN+rVV10": -2.04, "optB88-vdW": -1.8, "RPBE": -1.8}}, {"step": "1/2 Mo(s) + Si* → 1/2 MoSi2(s)", "times": "2", "reaction_energy_eV": {"rev-vdW-DF2": -0.36, "r²SCAN+rVV10": -0.43, "optB88-vdW": -0.25, "RPBE": -0.44}}]}, {"dose": "SiH3N(CH3)2", "sum": "10/3 SiH3N(CH3)2(g) + 4/3 SiBr3* → 4/3 SiBr3N(CH3)2(g) + 2 CH3NCH2(g) + 6 H2(g) + 10/3 Si*", "steps": [{"step": "SiH3N(CH3)2(g) → SiH3N(CH3)2*", "times": "10/3", "rev-vdW-DF2": [-1.8, 0.0, 5.0, 4.9, 4.9], "r²SCAN+rVV10": [-1.9, 0.0, 5.0, 4.9, 4.9], "optB88-vdW": [-1.71, 0.0, 5.0, 4.9, 4.9], "RPBE": [-0.54, 0.0, 5.0, 4.3, 3.7]}, {"step": "SiH3N(CH3)2* → SiH2N(CH3)2* + H*", "times": "10/3", "rev-vdW-DF2": [-0.05, 0.21, 9.8, 10.2, 10.4], "r²SCAN+rVV10": [0.03, 0.25, 9.4, 9.8, 10.2], "optB88-vdW": [-0.1, 0.22, 9.7, 10.1, 10.3], "RPBE": [-0.03, 0.26, 9.3, 9.8, 10.1], "bonds_at_the_saddle": "Si–H 1.92 Å", "log10_prefactor": 12.0}, {"step": "SiH2N(CH3)2* → SiHN(CH3)2* + H*", "times": "10/3", "rev-vdW-DF2": [-0.02, 0.35, 11.1, 11.6, 12.0], "r²SCAN+rVV10": [-0.08, 0.33, 11.3, 11.8, 12.2], "optB88-vdW": [0.04, 0.47, 9.9, 10.6, 11.2], "RPBE": [0.02, 0.22, 12.5, 12.8, 13.0], "bonds_at_the_saddle": "Si–H 2.43 Å", "log10_prefactor": 14.7}, {"step": "SiHN(CH3)2* → SiN(CH3)2* + H*", "times": "10/3", "rev-vdW-DF2": [0.06, 0.12, 13.0, 13.1, 13.1], "r²SCAN+rVV10": [0.18, 0.18, 12.0, 12.3, 12.6], "optB88-vdW": [0.07, 0.15, 13.0, 13.1, 13.1], "RPBE": [0.16, 0.16, 12.2, 12.5, 12.8], "bonds_at_the_saddle": "Si–H 2.45 Å", "log10_prefactor": 14.1}, {"step": "SiN(CH3)2* → N(CH3)2* + Si*", "times": "2", "rev-vdW-DF2": [0.02, 0.6, 7.3, 8.4, 9.1], "r²SCAN+rVV10": [0.07, 0.71, 6.1, 7.4, 8.3], "optB88-vdW": [0.01, 0.59, 7.3, 8.4, 9.1], "RPBE": [-0.07, 0.61, 7.2, 8.2, 9.0], "bonds_at_the_saddle": "N–Si 2.75 Å", "log10_prefactor": 13.6}, {"step": "SiBr3* → SiBr2* + Br*", "times": "4/3", "rev-vdW-DF2": [-0.41, 0.12, 11.1, 11.3, 11.5], "r²SCAN+rVV10": [-0.38, 0.14, 10.9, 11.1, 11.3], "optB88-vdW": [-0.44, 0.1, 11.4, 11.5, 11.7], "RPBE": [-0.3, 0.11, 11.2, 11.4, 11.6], "bonds_at_the_saddle": "Si–Br 3.87 Å", "log10_prefactor": 12.4}, {"step": "N(CH3)2* → CH3NCH2* + H*", "times": "2", "rev-vdW-DF2": [-0.34, 0.93, 3.3, 4.8, 5.9], "r²SCAN+rVV10": [-0.47, 0.98, 2.8, 4.4, 5.5], "optB88-vdW": [-0.27, 0.94, 3.2, 4.8, 5.8], "RPBE": [0.01, 1.0, 2.5, 4.1, 5.3], "bonds_at_the_saddle": "C–H 1.66 Å", "log10_prefactor": 13.0}, {"step": "CH3NCH2* → CH3NCH2(g)", "times": "2", "rev-vdW-DF2": [2.15, 2.15, -4.0, -0.1, 2.6], "r²SCAN+rVV10": [2.36, 2.36, -6.2, -2.0, 1.0], "optB88-vdW": [2.09, 2.09, -3.3, 0.4, 3.0], "RPBE": [1.02, 1.02, 8.0, 9.8, 11.0], "log10_prefactor": 18.8}, {"step": "SiBr2* → SiBr* + Br*", "times": "4/3", "rev-vdW-DF2": [-0.07, 0.4, 8.4, 9.2, 9.7], "r²SCAN+rVV10": [-0.16, 0.38, 8.7, 9.4, 9.9], "optB88-vdW": [-0.09, 0.41, 8.3, 9.1, 9.6], "RPBE": [-0.14, 0.4, 8.5, 9.2, 9.7], "bonds_at_the_saddle": "Si–Br 4.34 Å", "log10_prefactor": 12.7}, {"step": "SiBr* → Br* + Si*", "times": "4/3", "rev-vdW-DF2": [-0.43, 0.04, 12.0, 12.1, 12.1], "r²SCAN+rVV10": [-0.5, 0.08, 11.6, 11.7, 11.8], "optB88-vdW": [-0.46, 0.02, 12.2, 12.3, 12.3], "RPBE": [-0.43, 0.06, 11.8, 11.9, 12.0], "bonds_at_the_saddle": "Si–Br 3.31 Å", "log10_prefactor": 12.4}, {"step": "SiN(CH3)2* + Br* → SiBrN(CH3)2*", "times": "4/3", "rev-vdW-DF2": [0.17, 0.5, 8.3, 9.2, 9.9], "r²SCAN+rVV10": [0.04, 0.61, 7.2, 8.3, 9.2], "optB88-vdW": [0.18, 0.5, 8.4, 9.3, 10.0], "RPBE": [0.0, 0.28, 10.7, 11.2, 11.6], "bonds_at_the_saddle": "Si–Br 2.89 Å", "log10_prefactor": 13.7}, {"step": "SiBrN(CH3)2* + Br* → SiBr2N(CH3)2*", "times": "4/3", "note": "Its lowest proposed path had no saddle. Any further barrier is the height of a pose on that path over the lowest one.", "rev-vdW-DF2": [0.53, 0.53, 8.6, 9.6, 10.3], "r²SCAN+rVV10": [0.66, 0.66, 7.2, 8.4, 9.3], "optB88-vdW": [0.51, 0.51, 8.8, 9.7, 10.4], "RPBE": [0.54, 0.54, 8.5, 9.5, 10.2], "log10_prefactor": 14.2}, {"step": "SiBr2N(CH3)2* + Br* → SiBr3N(CH3)2*", "times": "4/3", "note": "In DFT further bonds parted beyond its top.", "rev-vdW-DF2": [0.43, 0.58, 4.3, 5.5, 6.3], "r²SCAN+rVV10": [0.49, 0.62, 3.9, 5.1, 6.0], "optB88-vdW": [0.42, 0.58, 4.4, 5.6, 6.4], "RPBE": [0.38, 0.8, 2.0, 3.6, 4.7], "bonds_at_the_saddle": "Si–Br 3.75 Å", "log10_prefactor": 10.6}, {"step": "SiBr3N(CH3)2* → SiBr3N(CH3)2(g)", "times": "4/3", "rev-vdW-DF2": [2.28, 2.28, -6.1, -2.0, 0.8], "r²SCAN+rVV10": [2.14, 2.14, -4.5, -0.7, 1.9], "optB88-vdW": [2.33, 2.33, -6.7, -2.5, 0.4], "RPBE": [0.61, 0.61, 11.7, 12.7, 13.1], "log10_prefactor": 18.0}, {"step": "2 H* → H2*", "times": "6", "rev-vdW-DF2": [-0.14, 0.15, 11.0, 11.3, 11.5], "r²SCAN+rVV10": [-0.21, 0.1, 11.5, 11.7, 11.8], "optB88-vdW": [-0.1, 0.22, 10.3, 10.7, 11.0], "RPBE": [-0.2, 0.11, 11.4, 11.6, 11.8], "bonds_at_the_saddle": "H–H 1.38 Å", "log10_prefactor": 12.6}, {"step": "H2* → H2(g)", "times": "6", "rev-vdW-DF2": [0.61, 0.61, 8.6, 9.6, 10.3], "r²SCAN+rVV10": [0.69, 0.69, 7.7, 8.9, 9.7], "optB88-vdW": [0.55, 0.55, 9.3, 10.1, 10.7], "RPBE": [0.38, 0.38, 11.1, 11.6, 12.0], "log10_prefactor": 15.0}]}]}, "competing_reactions": {"fastest_steps_of_each_reactant_and_ligand": {"MoBr4*": [{"step": "MoBr4* → MoBr3* + Br*", "rev-vdW-DF2": [0.37, 0.54, 7.3, 8.3, 9.0], "r²SCAN+rVV10": [0.55, 0.55, 8.0, 9.0, 9.7], "optB88-vdW": [0.32, 0.49, 7.9, 8.8, 9.4], "RPBE": [0.2, 0.43, 8.6, 9.3, 9.9], "bonds_at_the_saddle": "Mo–Br 3.72 Å", "log10_prefactor": 13.1}, {"step": "MoBr4* + SiH3* → MoBr3* + SiH3Br*", "rev-vdW-DF2": [0.49, 0.7, 5.8, 7.1, 8.0], "r²SCAN+rVV10": [0.67, 0.67, 6.3, 7.6, 8.6], "optB88-vdW": [0.48, 0.68, 6.0, 7.3, 8.2], "RPBE": [0.36, 0.7, 5.8, 7.1, 8.1], "bonds_at_the_saddle": "Mo–Br 4.37 Å, Br–Si 3.06 Å", "log10_prefactor": 13.3}, {"step": "MoBr4* + Si* → MoBr3* + SiBr*", "values": "as above"}, {"step": "MoBr4* → MoBr4(g)", "rev-vdW-DF2": [5.46, 5.46, -38.5, -28.6, -21.7], "r²SCAN+rVV10": [5.47, 5.47, -38.7, -28.8, -21.8], "optB88-vdW": [5.34, 5.34, -37.3, -27.6, -20.8], "RPBE": [3.37, 3.37, -16.3, -10.3, -6.0], "log10_prefactor": 19.4}], "SiH3N(CH3)2*": [{"step": "SiH3N(CH3)2* → SiH2N(CH3)2* + H*", "values": "as above"}, {"step": "SiH3N(CH3)2* → N(CH3)2* + SiH3*", "rev-vdW-DF2": [0.22, 0.74, 4.9, 6.2, 7.2], "r²SCAN+rVV10": [0.37, 0.91, 3.0, 4.7, 5.9], "optB88-vdW": [0.2, 0.73, 5.0, 6.3, 7.2], "RPBE": [0.09, 0.78, 4.4, 5.8, 6.8], "bonds_at_the_saddle": "N–Si 2.58 Å", "log10_prefactor": 12.7}, {"step": "SiH3N(CH3)2* → SiH3N(CH3)2(g)", "rev-vdW-DF2": [1.8, 1.8, -0.5, 2.7, 5.0], "r²SCAN+rVV10": [1.9, 1.9, -1.6, 1.8, 4.2], "optB88-vdW": [1.71, 1.71, 0.4, 3.5, 5.6], "RPBE": [0.54, 0.54, 12.8, 13.1, 13.1], "log10_prefactor": 18.5}]}, "the_precursor_alone": {"about": "One dose and purge of the precursor on the clean face at 400 °C, in rev-vdW-DF2's simulation.", "gases_given_off_less_taken_up_per_nm2": {"MoBr4(g)": -10, "SiBr4(g)": 5.5, "MoBr3(g)": 0.99}, "left_on_each_nm2": {"MoBr4*": 2.3, "SiBr3*": 1.2, "SiBr4*": 0.46, "SiBr2*": 0.075}, "doubt": "For its gases to leave at 400 °C, the model's crowding has to weaken their binding: MoBr3's by at least 2.5 eV. On a real face they may stay, or react in another way.", "one_of_its_routes": "MoBr4(g) → MoBr4*", "steps": [{"step": "MoBr4(g) → MoBr4*", "values": "as above"}]}, "by_thermodynamics": {"about": "Each reactant's most favourable overall reaction by itself or with the film, whatever its rate, among the calculated solids and this network's gases, by rev-vdW-DF2's free energy at 300 °C.", "MoBr4": {"reaction": "8/7 MoSi2(s) + MoBr4(g) → 3/7 Mo5Si3(s) + SiBr4(g)", "electronic energy, and free energy at 200, 300 and 400 °C with each gas at 1 bar, in eV": {"rev-vdW-DF2": [-1.67, -1.53, -1.5, -1.47], "r²SCAN+rVV10": [-1.45, -1.31, -1.28, -1.25], "optB88-vdW": [-1.63, -1.49, -1.46, -1.43], "RPBE": [-1.31, -1.17, -1.14, -1.11]}, "agreement": "The functionals agree on the sign at 300 °C, where they differ by up to 0.36 eV, or 27% of its mean size."}, "SiH3N(CH3)2": {"reaction": "SiH3N(CH3)2(g) → 1/4 Si3N4(s) + 1/4 SiC(s) + H2(g) + 7/4 CH4(g)", "electronic energy, and free energy at 200, 300 and 400 °C with each gas at 1 bar, in eV": {"rev-vdW-DF2": [-2.97, -3.84, -4.0, -4.16], "r²SCAN+rVV10": [-3.24, -4.11, -4.27, -4.43], "optB88-vdW": [-3.0, -3.87, -4.04, -4.19], "RPBE": [-2.63, -3.5, -3.66, -3.82]}, "agreement": "The functionals agree on the sign at 300 °C, where they differ by up to 0.61 eV, or 15% of its mean size."}}, "decomposition_in_the_gas": {"method": "Single points in Gaussian bases in our DFT code, on PBE0-D3(BJ) structures, for the single steps that a search with the learned potential OrbMol-v2 found likeliest. Saddles have transition-state theory's rates, and bonds that break without one a ceiling, from rejoining at every collision. The rates are for 10 Pa of the vapour in 100 Pa of N2, and are forward ones alone, so less is lost where the products rejoin. Surfaces, chains and routes of several steps aren't counted, and can be far faster. Against 5 measured rates of silanes' and aluminium alkyls' eliminations at high pressure, the rates were off by a mean factor of 18.1 in ωB97M-V, 19.8 in PBE0-D3(BJ) and 86.0 in r²SCAN-D4. As free-energy barriers, in ωB97M-V, 8 differences between them of over 0.2 eV (0.68 on average) were 29% off, and 100% had the right sign. So ωB97M-V missed our pass mark (tenfold, with differences under 50% off and 85% right in sign). No transition metal's rate was checked, nor the slowing at low pressure. These rates aren't in the simulation.", "MoBr4": {"fastest_at_400_°C": "MoBr4 → MoBr3 + Br", "log10 of a ceiling on the calculated channels' forward rate per second at 200, 300 and 400 °C": {"ωB97M-V": [-12.1, -7.7, -4.7], "PBE0-D3(BJ)": [-14.4, -9.6, -6.3], "r²SCAN-D4": [-16.7, -11.4, -7.8], "ωB97M(2)": [-14.8, -9.8, -6.5], "CCSD(T)": [-13.7, -9.0, -5.8]}}, "SiH3N(CH3)2": {"fastest_at_400_°C": "SiH3N(CH3)2 → SiHN(CH3)2 + H2", "log10 of the calculated channels' forward rate per second at 200, 300 and 400 °C": {"ωB97M-V": [-14.8, -9.8, -6.3], "PBE0-D3(BJ)": [-13.4, -8.7, -5.3], "r²SCAN-D4": [-12.9, -8.3, -4.9], "ωB97M(2)": [-15.8, -10.6, -7.0], "CCSD(T)": [-15.0, -10.0, -6.5]}}}}, "simulated_growth": {"about": "Simulated every 25 °C. Growth is the metal's atoms a nm² in the last cycle, and counts from 0.15. It's unlimited, as in chemical vapour deposition, if it's over 30 or if a dose of the precursor by itself still deposits over a quarter as much after 200 to 1,900 s of it, on the shared steps, which lack any traps or routes that this cycle's add. That deposit may then still be changing, by tenfold or more. What one reactant deposits otherwise is named at about that share, and etching is a net loss of the metal. Such rates assume an endless supply of gas. Self-limited growth needn't be saturated, since the cycle may clear the residues that stop a reactant by itself. A window is where growth is self-limited, the metal's share of the deposit is within 9 at.% of the film's, the precursor doesn't go on depositing with its residues, and no foreign solid is named. One is named only if it's favoured at the end of every dose (in unlimited growth, of the precursor's), among the elements and the incomplete set of compounds, nearly all binary, that were calculated. The face also has to hold over one atom a nm² of each of its foreign elements, even if only in whole ligands, so a solid may be favoured within a window too. Of several, the one that gains most for each of its atoms is named, though another may be more stable. All four functionals put every checked deposition from a halide, a carbonyl or RuO4 too far uphill, by about half of its enthalpy's mean size, so a lack of growth, or etching, may be false even where they agree.", "doubt": "Any metal from the precursor by itself grows at this compound face's rates, though it would soon cover the face, so such growth may be false. MoBr3 leaves as fast as its vapour pressure in the model allows at 350 to 400 °C in rev-vdW-DF2; 400 to 500 °C in r²SCAN+rVV10; 375 to 450 °C in optB88-vdW. That rate is an upper bound, and the pressure can be several powers of ten off, so any etching, onset or end of growth there is unsure. In rev-vdW-DF2 at 375 to 400 °C a dose converts or removes nearly all of the main solid in the one layer within reach, so with a deeper reach it might go on. Whether rev-vdW-DF2 has a window rests on which adsorbates are assumed to crowd each other.", "rev-vdW-DF2": {"°C": [100, 150, 200, 250, 300, 350, 400], "Mo in a cycle": [0, 0.19, 0.044, 0.87, 6.0, 9.9, 16], "Si in a cycle": [0, 0.37, 0.087, 1.8, 12, 20, 32], "Mo from the precursor alone": [0, 0.013, 0, 0.019, 0.013, 0, 0], "still_changing_in_the_last_cycle": "100, 150 and 325 °C", "at_125_°C_where_the_cycles_give_no_growth": {"left_on_each_nm2": {"Si*": 4.4, "MoBr4*": 2.9, "SiBrN(CH3)2*": 2.0}, "most_limiting_step": "SiBr2N(CH3)2* + Br* → SiBr3N(CH3)2*, in the dose and purge of SiH3N(CH3)2. Its barrier on the bare face is 0.58 eV. Made ten times faster both ways, it raises the growth a few cycles later from 0.00086 to 0.0071, the most of 14 tried that pile up no residue. Over the last 20 of 200 more cycles the mean growth is 0.004 with that haste, and 0.00058 without."}}, "r²SCAN+rVV10": {"outcomes": {"50 to 125 °C": "no growth of MoSi2", "150 °C": "no growth of MoSi2, with solid SiC favoured", "175 °C": "no growth of MoSi2, with solid C favoured", "200 to 275 °C": "no growth of MoSi2", "375 to 425 °C": "self-limited growth, with solid C favoured", "450 to 650 °C": "self-limited growth, with solid C favoured; a dose converts or removes nearly all of the main solid within reach, so the amounts may depend on that assumed depth"}, "°C": [100, 150, 200, 250, 300, 350, 400], "Mo in a cycle": [0, 0, 0, 0, 1.1, 4.8, 7.3], "Si in a cycle": [0, 0, 0, 0, 2.1, 9.6, 15], "Mo from the precursor alone": [0, 0, 0.0053, 0, 0.0065, 0, 0.014], "still_changing_in_the_last_cycle": "125 °C", "at_275_°C_where_the_cycles_give_no_growth": {"left_on_each_nm2": {"Si*": 14, "MoBr4*": 2.5}, "most_limiting_step": "SiBr3* + Br* → SiBr4*, in the dose and purge of MoBr4. Its barrier on the bare face is 0.93 eV. Made ten times faster both ways, it raises the growth a few cycles later from 0.071 to 0.24, the most of 19 tried that pile up no residue. Over the last 20 of 200 more cycles the mean growth is 0.24 with that haste, and 0.071 without."}}, "optB88-vdW": {"outcomes": {"50 to 100 °C": "no growth of MoSi2", "125 °C": "no growth of MoSi2, with solid C favoured", "150 °C": "self-limited growth, with solid C favoured", "275 to 300 °C": "self-limited growth, with solid C favoured", "325 to 600 °C": "self-limited growth, with solid C favoured; a dose converts or removes nearly all of the main solid within reach, so the amounts may depend on that assumed depth", "625 to 650 °C": "unlimited growth, with solid C favoured; a dose converts or removes nearly all of the main solid within reach, so the amounts may depend on that assumed depth"}, "°C": [100, 150, 200, 250, 300, 350, 400], "Mo in a cycle": [0, 0.51, 0.28, 4.2, 7.6, 14, 16], "Si in a cycle": [0, 1.0, 0.55, 8.4, 15, 28, 33], "Mo from the precursor alone": [0.0069, 0.0066, 0.012, 0, 0, 0, 0], "still_changing_in_the_last_cycle": "300 °C", "at_125_°C_where_the_cycles_give_no_growth": {"left_on_each_nm2": {"SiBrN(CH3)2*": 2.9, "MoBr4*": 2.8, "Si*": 0.095}, "most_limiting_step": "MoBr2* → MoBr* + Br*, in the dose and purge of MoBr4. Made ten times faster both ways, it raises the growth a few cycles later from 0.055 to 0.12, the most of 17 tried that pile up no residue. Over the last 20 of 200 more cycles the mean growth is 0.12 with that haste, and 0.055 without."}}, "RPBE": {"outcomes": {"50 to 75 °C": "no growth of MoSi2", "100 to 150 °C": "no growth of MoSi2, with solid C favoured", "275 to 525 °C": "self-limited growth, with solid C favoured; a dose converts or removes nearly all of the main solid within reach, so the amounts may depend on that assumed depth", "550 to 650 °C": "etching, with solid C favoured; a dose converts or removes nearly all of the main solid within reach, so the amounts may depend on that assumed depth"}, "°C": [100, 150, 200, 250, 300, 350, 400], "Mo in a cycle": [0, 0.014, 0.95, 5.4, 9.9, 11, 12], "Si in a cycle": [0, 0.028, 1.9, 11, 20, 22, 23], "Mo from the precursor alone": [0, 0.0053, 0, 0, 0.0063, 0.081, 0.23], "still_changing_in_the_last_cycle": "525 °C", "at_150_°C_where_the_cycles_give_no_growth": {"left_on_each_nm2": {"Si*": 3.3, "MoBr4*": 2.2, "SiBrN(CH3)2*": 2.1, "MoBr3*": 0.12}, "most_limiting_step": "MoBr* → Mo* + Br*, in the dose and purge of MoBr4. Its barrier on the bare face is 1.00 eV. Made ten times faster both ways, it raises the growth a few cycles later from 0.014 to 0.059, the most of 18 tried that pile up no residue. Over the last 20 of 200 more cycles the mean growth is 0.046 with that haste, and 0.014 without. It makes a bare adatom, which real growth may not need."}}, "rev-vdW-DF2, if every adsorbate crowds every other": {"50 to 375 °C": "no growth of MoSi2", "400 to 475 °C": "self-limited growth, with solid C favoured", "500 to 650 °C": "unlimited growth, with solid C favoured"}, "rev-vdW-DF2, if a metal atom can join or leave the film with one halogen, as at a kink": {"50 to 100 °C": "no growth of MoSi2", "125 °C": "no growth of MoSi2, with solid C favoured", "150 °C": "self-limited growth, with solid C favoured", "175 to 200 °C": "no growth of MoSi2", "250 to 350 °C": "self-limited growth, with solid C favoured", "375 to 525 °C": "self-limited growth, with solid C favoured; a dose converts or removes nearly all of the main solid within reach, so the amounts may depend on that assumed depth", "550 to 600 °C": "unlimited growth, with solid C favoured; a dose converts or removes nearly all of the main solid within reach, so the amounts may depend on that assumed depth", "625 to 650 °C": "unlimited growth, with solid C favoured"}}, "one_simulated_cycle": {"about": "Cycle 100 of rev-vdW-DF2's simulation at 275 °C, on each nm². Only the largest amounts are given.", "doses": [{"dose": "MoBr4", "gases_given_off_less_taken_up": {"MoBr4(g)": -4.6, "SiBr4(g)": 2.1, "SiBr2(g)": 0.1}, "left_after_its_purge": {"SiBr3*": 2.5, "MoBr4*": 2.5, "SiBr2*": 0.64, "CH3NCH*": 0.051}, "change_in_solids": {"MoSi2(s)": 3.9, "Mo5Si3(s)": 0.097}}, {"dose": "SiH3N(CH3)2", "gases_given_off_less_taken_up": {"H2(g)": 28, "SiH3N(CH3)2(g)": -15, "CH3NCH2(g)": 12, "SiBr3N(CH3)2(g)": 3.1, "SiBr2(g)": 0.17, "SiBr4(g)": 0.073}, "left_after_its_purge": {"Si*": 14, "MoBr4*": 2.2, "CH3NCH*": 0.053}, "change_in_solids": {"MoSi2(s)": 0.71, "Mo5Si3(s)": -0.097}}]}, "simulated_window_up_to_400_°C": {"rev-vdW-DF2": "225 to 300 °C", "r²SCAN+rVV10": "300 to 350 °C", "optB88-vdW": "175 to 250 °C", "RPBE": "175 to 250 °C", "agreement": "All have one, but no temperature is in all of them.", "rev-vdW-DF2, if every adsorbate crowds every other": "none", "rev-vdW-DF2, if a metal atom can join or leave the film with one halogen, as at a kink": "225 °C", "self-limited growth, without the window's other conditions": {"rev-vdW-DF2": "150 and 225 to 400 °C", "r²SCAN+rVV10": "300 to 400 °C", "optB88-vdW": "150 to 400 °C", "RPBE": "175 to 400 °C"}}}